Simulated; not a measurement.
{"material": "amorphous B₀.₆Nd₀.₄O₁.₅ on GaN", "family": "amorphous insulators on GaN and silicon carbide", "design": {"channel": "GaN", "host": "B", "guest": "Nd", "share": 0.4, "nitrogen": 0}, "what": "one periodic stack of amorphous B₀.₆Nd₀.₄O₁.₅ and GaN(0001), with two interfaces", "formula": "Ga120Nd19B29H18N120O81", "method": "Quenched from the melt with the learned potential PET-MAD, and partly relaxed in r²SCAN (our DFT code) with the channel's inner planes held. The barriers use this stack's line-up, HSE06 edges for the channel, and dielectric-dependent PBE0 edges for the vibrating glass. The channel is two mirrored halves, whose backs are capped with hydrogen and face each other across a gap.", "check_against_measurements": {"summary": "Barriers for holes were compared with 18 photoemission values from three groups, mostly of simple oxides on GaN. A change of insulator within one group's values was 0.63 eV off, against 1.03 eV for predicting no change, but among the metal oxides alone it was hardly better than predicting no change. Barriers for electrons failed the same check (1.6 eV off, no better than no change), and oxynitrides, the interface's own dipole and the other properties are unchecked.", "properties": {"barrier for holes": {"bar": "missed, with an error in a change of 0.63 eV, where 0.5 was allowed and predicting no change gives 1.03", "least_change_taken_as_resolved": "0.65 eV"}}, "failed": {"barrier for electrons": "an error in a change of 1.63 eV, against a bar of 0.50 and 1.60 for predicting no change"}}, "known_limit": "Against 12 measured cases on GaN and SiC, ten of this method's conduction edges were within about 0.8 eV, as often high as low. MgO's was about 3 eV too low, and that of an oxide of Al and Ti 1.5 eV too high. So a change in the barrier for electrons between insulators was no better than predicting none. Where our DFT code holds a lanthanide's 4f shell in the core, it uses pslibrary's PAW files with an added f projector. That projector was set by agreement with VASP, so a repeat in VASP isn't wholly independent.", "caveats": ["The learned potential treated Nd as La. DFT has Nd with its 4f shell in the core, so the edges leave out any 4f levels.", "By our own rule, a cell is partly crystallised if its cations' strongest Bragg peak is over half a perfect crystal's. Glassy ones have 0.15 to 0.4 of it, and some lie between.", "The hybrid's gaps of these glasses can miss those of real films by about 2 eV either way. Silica's is 9.9 eV against a measured 8.9 (Afanas'ev and Stesmans, 2000), and MgO's barriers on GaN are 2.3 eV for holes and 0.1 for electrons, against a measured 1.2 and 2.8 (Supardan and colleagues, 2019)."], "quench_ps": 13.8, "partly_crystallised": false, "strongest_bragg_peak_of_the_cations": 0.243, "barriers_ev": {"electrons": 2.77, "holes": 1.213}, "r2scan_gap_at_one_k_point_ev": 2.165, "largest_force_left_ev_angstrom": 1.052, "structure_from_learned_potential": {"lattice_angstrom": [[9.567, 5.524, 0.0], [-9.567, 5.524, 0.0], [0.0, 0.0, 46.929]], "sites_fractional": [["Ga", 0.9973, 0.5022, 0.5984], ["Ga", 0.1606, 0.8363, 0.5958], ["Ga", 0.9928, 0.9966, 0.5965], ["Ga", 0.1707, 0.3385, 0.5988], ["Ga", 0.3394, 0.6761, 0.5982], ["Ga", 0.3418, 0.1678, 0.5983], ["Ga", 0.496, 0.5003, 0.5975], ["Ga", 0.6623, 0.8336, 0.5967], ["Ga", 0.5016, 0.0005, 0.5955], ["Ga", 0.6734, 0.3384, 0.5989], ["Ga", 0.8291, 0.6614, 0.5974], ["Ga", 0.8305, 0.1657, 0.6012], ["N", 0.167, 0.6694, 0.5858], ["N", 0.3318, 0.9987, 0.5836], ["N", 0.1691, 0.1668, 0.5867], ["N", 0.3322, 0.5053, 0.5842], ["N", 0.4998, 0.8344, 0.5817], ["N", 0.5039, 0.3363, 0.585], ["N", 0.664, 0.6663, 0.5847], ["N", 0.8307, 0.0018, 0.5845], ["N", 0.6691, 0.1707, 0.5847], ["N", 0.8349, 0.5, 0.5825], ["N", 0.9929, 0.8307, 0.583], ["N", 0.0006, 0.334, 0.5864], ["Ga", 0.1668, 0.6665, 0.543], ["Ga", 0.3335, 1.0, 0.5421], ["Ga", 0.1675, 0.167, 0.5432], ["Ga", 0.3332, 0.5011, 0.5426], ["Ga", 0.4998, 0.833, 0.5414], ["Ga", 0.5014, 0.3339, 0.5429], ["Ga", 0.6665, 0.6666, 0.5427], ["Ga", 0.8325, 0.0007, 0.5427], ["Ga", 0.6681, 0.168, 0.543], ["Ga", 0.8334, 0.4997, 0.542], ["Ga", 0.9984, 0.8323, 0.5418], ["Ga", 0.9996, 0.3331, 0.5437], ["N", 0.0, 0.5, 0.5289], ["N", 0.1667, 0.8333, 0.5289], ["N", 0.0, 0.0, 0.5289], ["N", 0.1667, 0.3333, 0.5289], ["N", 0.3333, 0.6667, 0.5289], ["N", 0.3333, 0.1667, 0.5289], ["N", 0.5, 0.5, 0.5289], ["N", 0.6667, 0.8333, 0.5289], ["N", 0.5, 0.0, 0.5289], ["N", 0.6667, 0.3333, 0.5289], ["N", 0.8333, 0.6667, 0.5289], ["N", 0.8333, 0.1667, 0.5289], ["Ga", 0.0, 0.5, 0.4872], ["Ga", 0.1667, 0.8333, 0.4872], ["Ga", 0.0, 0.0, 0.4872], ["Ga", 0.1667, 0.3333, 0.4872], ["Ga", 0.3333, 0.6667, 0.4872], ["Ga", 0.3333, 0.1667, 0.4872], ["Ga", 0.5, 0.5, 0.4872], ["Ga", 0.6667, 0.8333, 0.4872], ["Ga", 0.5, 0.0, 0.4872], ["Ga", 0.6667, 0.3333, 0.4872], ["Ga", 0.8333, 0.6667, 0.4872], ["Ga", 0.8333, 0.1667, 0.4872], ["N", 0.1667, 0.6667, 0.4736], ["N", 0.3333, 1.0, 0.4736], ["N", 0.1667, 0.1667, 0.4736], ["N", 0.3333, 0.5, 0.4736], ["N", 0.5, 0.8333, 0.4736], ["N", 0.5, 0.3333, 0.4736], ["N", 0.6667, 0.6667, 0.4736], ["N", 0.8333, 1.0, 0.4736], ["N", 0.6667, 0.1667, 0.4736], ["N", 0.8333, 0.5, 0.4736], ["N", 0.0, 0.8333, 0.4736], ["N", 1.0, 0.3333, 0.4736], ["Ga", 0.1667, 0.6667, 0.4319], ["Ga", 0.3333, 1.0, 0.4319], ["Ga", 0.1667, 0.1667, 0.4319], ["Ga", 0.3333, 0.5, 0.4319], ["Ga", 0.5, 0.8333, 0.4319], ["Ga", 0.5, 0.3333, 0.4319], ["Ga", 0.6667, 0.6667, 0.4319], ["Ga", 0.8333, 1.0, 0.4319], ["Ga", 0.6667, 0.1667, 0.4319], ["Ga", 0.8333, 0.5, 0.4319], ["Ga", 0.0, 0.8333, 0.4319], ["Ga", 1.0, 0.3333, 0.4319], ["N", 0.0, 0.5, 0.4182], ["N", 0.1667, 0.8333, 0.4182], ["N", 0.0, 0.0, 0.4182], ["N", 0.1667, 0.3333, 0.4182], ["N", 0.3333, 0.6667, 0.4182], ["N", 0.3333, 0.1667, 0.4182], ["N", 0.5, 0.5, 0.4182], ["N", 0.6667, 0.8333, 0.4182], ["N", 0.5, 0.0, 0.4182], ["N", 0.6667, 0.3333, 0.4182], ["N", 0.8333, 0.6667, 0.4182], ["N", 0.8333, 0.1667, 0.4182], ["Ga", 0.0, 0.5, 0.3765], ["Ga", 0.1667, 0.8333, 0.3765], ["Ga", 0.0, 0.0, 0.3765], ["Ga", 0.1667, 0.3333, 0.3765], ["Ga", 0.3333, 0.6667, 0.3765], ["Ga", 0.3333, 0.1667, 0.3765], ["Ga", 0.5, 0.5, 0.3765], ["Ga", 0.6667, 0.8333, 0.3765], ["Ga", 0.5, 0.0, 0.3765], ["Ga", 0.6667, 0.3333, 0.3765], ["Ga", 0.8333, 0.6667, 0.3765], ["Ga", 0.8333, 0.1667, 0.3765], ["N", 0.1667, 0.6667, 0.3629], ["N", 0.3333, 1.0, 0.3629], ["N", 0.1667, 0.1667, 0.3629], ["N", 0.3333, 0.5, 0.3629], ["N", 0.5, 0.8333, 0.3629], ["N", 0.5, 0.3333, 0.3629], ["N", 0.6667, 0.6667, 0.3629], ["N", 0.8333, 1.0, 0.3629], ["N", 0.6667, 0.1667, 0.3629], ["N", 0.8333, 0.5, 0.3629], ["N", 0.0, 0.8333, 0.3629], ["N", 1.0, 0.3333, 0.3629], ["H", 0.3333, 1.0, 0.3411], ["H", 0.1667, 0.1667, 0.3411], ["H", 0.3333, 0.5, 0.3411], ["H", 0.5, 0.8333, 0.3411], ["H", 0.6667, 0.6667, 0.3411], ["H", 0.6667, 0.1667, 0.3411], ["H", 0.8333, 0.5, 0.3411], ["H", 0.0, 0.8333, 0.3411], ["H", 1.0, 0.3333, 0.3411], ["Ga", 0.9998, 0.4968, 0.0014], ["Ga", 0.1711, 0.8343, 0.0012], ["Ga", 0.9979, 0.0024, 0.0051], ["Ga", 0.1618, 0.3342, 0.0029], ["Ga", 0.331, 0.6683, 0.9996], ["Ga", 0.3218, 0.1626, 0.9956], ["Ga", 0.4961, 0.5004, 0.9998], ["Ga", 0.6608, 0.8251, 0.9992], ["Ga", 0.4974, 0.9996, 0.003], ["Ga", 0.6645, 0.3361, 0.0023], ["Ga", 0.8269, 0.6556, 0.9989], ["Ga", 0.8306, 0.1665, 0.0003], ["N", 0.1648, 0.6661, 0.0144], ["N", 0.3309, 0.0044, 0.0143], ["N", 0.1626, 0.1672, 0.0146], ["N", 0.3306, 0.5025, 0.0138], ["N", 0.5, 0.8318, 0.0142], ["N", 0.4905, 0.3298, 0.0122], ["N", 0.6668, 0.6632, 0.0137], ["N", 0.8269, 0.9952, 0.0126], ["N", 0.6643, 0.1672, 0.0138], ["N", 0.8351, 0.4991, 0.0149], ["N", 0.9971, 0.8312, 0.0104], ["N", 0.993, 0.3285, 0.0156], ["Ga", 0.167, 0.6662, 0.0557], ["Ga", 0.3332, 0.0018, 0.0555], ["Ga", 0.1683, 0.1679, 0.0561], ["Ga", 0.3338, 0.5014, 0.0555], ["Ga", 0.4998, 0.8324, 0.0556], ["Ga", 0.4975, 0.3324, 0.0545], ["Ga", 0.6667, 0.666, 0.0552], ["Ga", 0.831, 0.9993, 0.0556], ["Ga", 0.6666, 0.167, 0.0557], ["Ga", 0.834, 0.5, 0.0559], ["Ga", 0.9995, 0.8315, 0.0554], ["Ga", 0.9989, 0.3328, 0.0563], ["N", 0.0, 0.5, 0.069], ["N", 0.1667, 0.8333, 0.069], ["N", 0.0, 0.0, 0.069], ["N", 0.1667, 0.3333, 0.069], ["N", 0.3333, 0.6667, 0.069], ["N", 0.3333, 0.1667, 0.069], ["N", 0.5, 0.5, 0.069], ["N", 0.6667, 0.8333, 0.069], ["N", 0.5, 0.0, 0.069], ["N", 0.6667, 0.3333, 0.069], ["N", 0.8333, 0.6667, 0.069], ["N", 0.8333, 0.1667, 0.069], ["Ga", 0.0, 0.5, 0.1107], ["Ga", 0.1667, 0.8333, 0.1107], ["Ga", 0.0, 0.0, 0.1107], ["Ga", 0.1667, 0.3333, 0.1107], ["Ga", 0.3333, 0.6667, 0.1107], ["Ga", 0.3333, 0.1667, 0.1107], ["Ga", 0.5, 0.5, 0.1107], ["Ga", 0.6667, 0.8333, 0.1107], ["Ga", 0.5, 0.0, 0.1107], ["Ga", 0.6667, 0.3333, 0.1107], ["Ga", 0.8333, 0.6667, 0.1107], ["Ga", 0.8333, 0.1667, 0.1107], ["N", 0.1667, 0.6667, 0.1243], ["N", 0.3333, 1.0, 0.1243], ["N", 0.1667, 0.1667, 0.1243], ["N", 0.3333, 0.5, 0.1243], ["N", 0.5, 0.8333, 0.1243], ["N", 0.5, 0.3333, 0.1243], ["N", 0.6667, 0.6667, 0.1243], ["N", 0.8333, 1.0, 0.1243], ["N", 0.6667, 0.1667, 0.1243], ["N", 0.8333, 0.5, 0.1243], ["N", 0.0, 0.8333, 0.1243], ["N", 1.0, 0.3333, 0.1243], ["Ga", 0.1667, 0.6667, 0.166], ["Ga", 0.3333, 1.0, 0.166], ["Ga", 0.1667, 0.1667, 0.166], ["Ga", 0.3333, 0.5, 0.166], ["Ga", 0.5, 0.8333, 0.166], ["Ga", 0.5, 0.3333, 0.166], ["Ga", 0.6667, 0.6667, 0.166], ["Ga", 0.8333, 1.0, 0.166], ["Ga", 0.6667, 0.1667, 0.166], ["Ga", 0.8333, 0.5, 0.166], ["Ga", 0.0, 0.8333, 0.166], ["Ga", 1.0, 0.3333, 0.166], ["N", 0.0, 0.5, 0.1797], ["N", 0.1667, 0.8333, 0.1797], ["N", 0.0, 0.0, 0.1797], ["N", 0.1667, 0.3333, 0.1797], ["N", 0.3333, 0.6667, 0.1797], ["N", 0.3333, 0.1667, 0.1797], ["N", 0.5, 0.5, 0.1797], ["N", 0.6667, 0.8333, 0.1797], ["N", 0.5, 0.0, 0.1797], ["N", 0.6667, 0.3333, 0.1797], ["N", 0.8333, 0.6667, 0.1797], ["N", 0.8333, 0.1667, 0.1797], ["Ga", 0.0, 0.5, 0.2214], ["Ga", 0.1667, 0.8333, 0.2214], ["Ga", 0.0, 0.0, 0.2214], ["Ga", 0.1667, 0.3333, 0.2214], ["Ga", 0.3333, 0.6667, 0.2214], ["Ga", 0.3333, 0.1667, 0.2214], ["Ga", 0.5, 0.5, 0.2214], ["Ga", 0.6667, 0.8333, 0.2214], ["Ga", 0.5, 0.0, 0.2214], ["Ga", 0.6667, 0.3333, 0.2214], ["Ga", 0.8333, 0.6667, 0.2214], ["Ga", 0.8333, 0.1667, 0.2214], ["N", 0.1667, 0.6667, 0.235], ["N", 0.3333, 1.0, 0.235], ["N", 0.1667, 0.1667, 0.235], ["N", 0.3333, 0.5, 0.235], ["N", 0.5, 0.8333, 0.235], ["N", 0.5, 0.3333, 0.235], ["N", 0.6667, 0.6667, 0.235], ["N", 0.8333, 1.0, 0.235], ["N", 0.6667, 0.1667, 0.235], ["N", 0.8333, 0.5, 0.235], ["N", 0.0, 0.8333, 0.235], ["N", 1.0, 0.3333, 0.235], ["H", 0.3333, 1.0, 0.2567], ["H", 0.1667, 0.1667, 0.2567], ["H", 0.3333, 0.5, 0.2567], ["H", 0.5, 0.8333, 0.2567], ["H", 0.6667, 0.6667, 0.2567], ["H", 0.6667, 0.1667, 0.2567], ["H", 0.8333, 0.5, 0.2567], ["H", 0.0, 0.8333, 0.2567], ["H", 1.0, 0.3333, 0.2567], ["O", 0.1863, 0.0634, 0.6614], ["Nd", 0.9207, 0.6579, 0.7862], ["O", 0.4554, 0.4729, 0.6364], ["B", 0.6416, 0.8382, 0.8358], ["O", 0.9934, 0.4784, 0.8683], ["O", 0.0839, 0.7979, 0.7072], ["O", 0.3616, 0.0225, 0.6791], ["O", 0.8759, 0.8104, 0.8991], ["Nd", 0.0506, 0.8834, 0.9321], ["O", 0.0786, 0.1834, 0.703], ["O", 0.5558, 0.0718, 0.7469], ["O", 0.0399, 0.1953, 0.8797], ["B", 0.3635, 0.8999, 0.8833], ["O", 0.6773, 0.3607, 0.9635], ["Nd", 0.3247, 0.8208, 0.8197], ["Nd", 0.1395, 0.1799, 0.7933], ["O", 0.5341, 0.8855, 0.6749], ["Nd", 0.6117, 0.5371, 0.6779], ["O", 0.5724, 0.7186, 0.6975], ["O", 0.5659, 0.3517, 0.8519], ["O", 0.262, 0.4504, 0.806], ["O", 0.987, 0.6421, 0.8365], ["O", 0.9791, 0.5237, 0.6378], ["O", 0.4322, 0.2101, 0.8898], ["O", 0.4549, 0.8779, 0.7782], ["Nd", 0.4463, 0.4872, 0.8341], ["O", 0.8023, 0.6088, 0.6349], ["B", 0.7505, 0.4846, 0.9473], ["O", 0.261, 0.1429, 0.959], ["O", 0.9728, 0.9555, 0.6363], ["O", 0.859, 0.7757, 0.6958], ["B", 0.3297, 0.4101, 0.6519], ["O", 0.9388, 0.0548, 0.9396], ["O", 0.2142, 0.843, 0.962], ["O", 0.1467, 0.5607, 0.8276], ["O", 0.7591, 0.1786, 0.7995], ["O", 0.3417, 0.3987, 0.6801], ["B", 0.9397, 0.7303, 0.7076], ["B", 0.143, 0.4391, 0.8166], ["O", 0.1199, 0.5795, 0.7474], ["B", 0.0785, 0.1576, 0.8554], ["O", 0.5155, 0.668, 0.9201], ["O", 0.3486, 0.4766, 0.8914], ["B", 0.8581, 0.9059, 0.7609], ["O", 0.9515, 0.0535, 0.8402], ["Nd", 0.7184, 0.8727, 0.8976], ["O", 0.1336, 0.8632, 0.6354], ["Nd", 0.1836, 0.611, 0.9062], ["O", 0.1033, 0.5296, 0.6969], ["B", 0.097, 0.4972, 0.7254], ["Nd", 0.1992, 0.2586, 0.9198], ["O", 0.8134, 0.3559, 0.7097], ["B", 0.0904, 0.9555, 0.6447], ["O", 0.8228, 0.7792, 0.7595], ["B", 0.0359, 0.5563, 0.844], ["O", 0.821, 0.6171, 0.96], ["O", 0.204, 0.2743, 0.746], ["Nd", 0.8391, 0.2041, 0.8524], ["B", 0.8378, 0.5052, 0.6454], ["O", 0.5375, 0.3162, 0.6958], ["O", 0.3284, 0.9866, 0.8667], ["B", 0.3783, 0.1412, 0.7805], ["O", 0.4566, 0.0827, 0.7923], ["B", 0.3117, 0.0801, 0.8843], ["Nd", 0.262, 0.8214, 0.7427], ["B", 0.0684, 0.3987, 0.951], ["O", 0.1949, 0.0493, 0.8983], ["B", 0.8502, 0.1066, 0.9385], ["O", 0.8961, 0.0351, 0.7621], ["O", 0.3378, 0.7194, 0.9606], ["Nd", 0.6055, 0.1627, 0.9282], ["B", 0.3195, 0.0737, 0.6573], ["O", 0.6638, 0.948, 0.8535], ["B", 0.6661, 0.4092, 0.8294], ["O", 0.142, 0.3434, 0.9646], ["O", 0.1596, 0.7849, 0.7869], ["O", 0.8736, 0.5959, 0.723], ["O", 0.7222, 0.3616, 0.6379], ["O", 0.047, 0.3488, 0.7295], ["B", 0.4867, 0.7728, 0.6947], ["O", 0.0251, 0.3146, 0.8186], ["O", 0.0632, 0.3803, 0.9223], ["Nd", 0.7904, 0.9296, 0.6753], ["O", 0.6783, 0.5226, 0.8172], ["B", 0.5145, 0.8553, 0.6438], ["O", 0.2048, 0.2113, 0.8436], ["O", 0.4874, 0.5343, 0.9614], ["O", 0.7868, 0.1106, 0.6981], ["O", 0.5128, 0.7326, 0.8289], ["O", 0.4668, 0.9729, 0.9638], ["Nd", 0.1966, 0.7291, 0.6688], ["B", 0.1123, 0.267, 0.7263], ["Nd", 0.6182, 0.1633, 0.6726], ["O", 0.3283, 0.7744, 0.8713], ["O", 0.1997, 0.3634, 0.6387], ["O", 0.7484, 0.3497, 0.8263], ["O", 0.6278, 0.8275, 0.6354], ["B", 0.547, 0.6616, 0.9489], ["O", 0.8403, 0.5273, 0.6763], ["B", 0.8439, 0.4867, 0.704], ["O", 0.7734, 0.0977, 0.914], ["Nd", 0.9967, 0.3079, 0.673], ["Nd", 0.3123, 0.1948, 0.7106], ["O", 0.3996, 0.1539, 0.6356], ["Nd", 0.7961, 0.1965, 0.7462], ["B", 0.3423, 0.8467, 0.9594], ["O", 0.6423, 0.7892, 0.9602], ["O", 0.0515, 0.7086, 0.9074], ["O", 0.9883, 0.9076, 0.8085], ["O", 0.818, 0.3983, 0.7771], ["B", 0.9022, 0.926, 0.8252], ["O", 0.2991, 0.0787, 0.7565], ["O", 0.3721, 0.73, 0.6372], ["B", 0.5005, 0.0151, 0.7723], ["O", 0.8094, 0.1595, 0.9614], ["O", 0.3648, 0.7409, 0.7076], ["B", 0.7752, 0.3078, 0.7989], ["O", 0.8391, 0.1583, 0.6402], ["Nd", 0.8458, 0.6093, 0.8798], ["B", 0.5512, 0.2553, 0.8722], ["O", 0.4182, 0.9405, 0.9095], ["O", 0.5252, 0.9833, 0.6333], ["O", 0.6457, 0.2184, 0.8783], ["O", 0.5918, 0.61, 0.8785], ["O", 0.7609, 0.8273, 0.8286], ["O", 0.3734, 0.2441, 0.7952], ["O", 0.0237, 0.4815, 0.9631], ["B", 0.4826, 0.5746, 0.8962], ["O", 0.7425, 0.4597, 0.9191]]}, "structure_after_r2scan": {"lattice_angstrom": [[9.567, 5.524, 0.0], [-9.567, 5.524, 0.0], [0.0, 0.0, 46.929]], "sites_fractional": [["Ga", 0.9983, 0.5025, 0.5988], ["Ga", 0.1617, 0.8366, 0.5968], ["Ga", 0.9917, 0.9951, 0.5974], ["Ga", 0.1718, 0.34, 0.5999], ["Ga", 0.3397, 0.679, 0.5993], ["Ga", 0.3406, 0.1677, 0.5992], ["Ga", 0.4975, 0.5015, 0.5977], ["Ga", 0.6616, 0.8343, 0.597], ["Ga", 0.5034, 0.0034, 0.596], ["Ga", 0.6742, 0.3366, 0.5994], ["Ga", 0.8285, 0.6599, 0.5978], ["Ga", 0.8337, 0.1657, 0.6012], ["N", 0.1674, 0.6703, 0.5859], ["N", 0.3324, 0.9998, 0.584], ["N", 0.168, 0.1668, 0.5872], ["N", 0.3331, 0.5073, 0.5847], ["N", 0.4996, 0.8359, 0.5821], ["N", 0.5041, 0.3358, 0.5854], ["N", 0.6649, 0.6675, 0.5848], ["N", 0.831, 0.0002, 0.5843], ["N", 0.6717, 0.1711, 0.5845], ["N", 0.8351, 0.4993, 0.5828], ["N", 0.9937, 0.8301, 0.5835], ["N", 0.003, 0.3358, 0.5863], ["Ga", 0.1669, 0.6667, 0.5434], ["Ga", 0.3334, 0.0, 0.5425], ["Ga", 0.1673, 0.1671, 0.5437], ["Ga", 0.3331, 0.5014, 0.5431], ["Ga", 0.4996, 0.8332, 0.5418], ["Ga", 0.5015, 0.3337, 0.5433], ["Ga", 0.6667, 0.6669, 0.5429], ["Ga", 0.8327, 0.0005, 0.5429], ["Ga", 0.6685, 0.1682, 0.5431], ["Ga", 0.8335, 0.4995, 0.5423], ["Ga", 0.9985, 0.8323, 0.5423], ["Ga", 0.0001, 0.3335, 0.5439], ["N", 0.0, 0.5, 0.5289], ["N", 0.1667, 0.8333, 0.5289], ["N", 0.0, 0.0, 0.5289], ["N", 0.1667, 0.3333, 0.5289], ["N", 0.3333, 0.6667, 0.5289], ["N", 0.3333, 0.1667, 0.5289], ["N", 0.5, 0.5, 0.5289], ["N", 0.6667, 0.8333, 0.5289], ["N", 0.5, 0.0, 0.5289], ["N", 0.6667, 0.3333, 0.5289], ["N", 0.8333, 0.6667, 0.5289], ["N", 0.8333, 0.1667, 0.5289], ["Ga", 0.0, 0.5, 0.4872], ["Ga", 0.1667, 0.8333, 0.4872], ["Ga", 0.0, 0.0, 0.4872], ["Ga", 0.1667, 0.3333, 0.4872], ["Ga", 0.3333, 0.6667, 0.4872], ["Ga", 0.3333, 0.1667, 0.4872], ["Ga", 0.5, 0.5, 0.4872], ["Ga", 0.6667, 0.8333, 0.4872], ["Ga", 0.5, 0.0, 0.4872], ["Ga", 0.6667, 0.3333, 0.4872], ["Ga", 0.8333, 0.6667, 0.4872], ["Ga", 0.8333, 0.1667, 0.4872], ["N", 0.1667, 0.6667, 0.4736], ["N", 0.3333, 1.0, 0.4736], ["N", 0.1667, 0.1667, 0.4736], ["N", 0.3333, 0.5, 0.4736], ["N", 0.5, 0.8333, 0.4736], ["N", 0.5, 0.3333, 0.4736], ["N", 0.6667, 0.6667, 0.4736], ["N", 0.8333, 1.0, 0.4736], ["N", 0.6667, 0.1667, 0.4736], ["N", 0.8333, 0.5, 0.4736], ["N", 0.0, 0.8333, 0.4736], ["N", 1.0, 0.3333, 0.4736], ["Ga", 0.1667, 0.6667, 0.4319], ["Ga", 0.3333, 1.0, 0.4319], ["Ga", 0.1667, 0.1667, 0.4319], ["Ga", 0.3333, 0.5, 0.4319], ["Ga", 0.5, 0.8333, 0.4319], ["Ga", 0.5, 0.3333, 0.4319], ["Ga", 0.6667, 0.6667, 0.4319], ["Ga", 0.8333, 1.0, 0.4319], ["Ga", 0.6667, 0.1667, 0.4319], ["Ga", 0.8333, 0.5, 0.4319], ["Ga", 0.0, 0.8333, 0.4319], ["Ga", 1.0, 0.3333, 0.4319], ["N", 0.0, 0.5, 0.4182], ["N", 0.1667, 0.8333, 0.4182], ["N", 0.0, 0.0, 0.4182], ["N", 0.1667, 0.3333, 0.4182], ["N", 0.3333, 0.6667, 0.4182], ["N", 0.3333, 0.1667, 0.4182], ["N", 0.5, 0.5, 0.4182], ["N", 0.6667, 0.8333, 0.4182], ["N", 0.5, 0.0, 0.4182], ["N", 0.6667, 0.3333, 0.4182], ["N", 0.8333, 0.6667, 0.4182], ["N", 0.8333, 0.1667, 0.4182], ["Ga", 0.0, 0.5, 0.3765], ["Ga", 0.1667, 0.8333, 0.3765], ["Ga", 0.0, 0.0, 0.3765], ["Ga", 0.1667, 0.3333, 0.3765], ["Ga", 0.3333, 0.6667, 0.3765], ["Ga", 0.3333, 0.1667, 0.3765], ["Ga", 0.5, 0.5, 0.3765], ["Ga", 0.6667, 0.8333, 0.3765], ["Ga", 0.5, 0.0, 0.3765], ["Ga", 0.6667, 0.3333, 0.3765], ["Ga", 0.8333, 0.6667, 0.3765], ["Ga", 0.8333, 0.1667, 0.3765], ["N", 0.1667, 0.6667, 0.3629], ["N", 0.3333, 1.0, 0.3629], ["N", 0.1667, 0.1667, 0.3629], ["N", 0.3333, 0.5, 0.3629], ["N", 0.5, 0.8333, 0.3629], ["N", 0.5, 0.3333, 0.3629], ["N", 0.6667, 0.6667, 0.3629], ["N", 0.8333, 1.0, 0.3629], ["N", 0.6667, 0.1667, 0.3629], ["N", 0.8333, 0.5, 0.3629], ["N", 0.0, 0.8333, 0.3629], ["N", 1.0, 0.3333, 0.3629], ["H", 0.3333, 1.0, 0.3411], ["H", 0.1667, 0.1667, 0.3411], ["H", 0.3333, 0.5, 0.3411], ["H", 0.5, 0.8333, 0.3411], ["H", 0.6667, 0.6667, 0.3411], ["H", 0.6667, 0.1667, 0.3411], ["H", 0.8333, 0.5, 0.3411], ["H", 0.0, 0.8333, 0.3411], ["H", 1.0, 0.3333, 0.3411], ["Ga", 0.9997, 0.496, 0.9997], ["Ga", 0.1666, 0.8351, 0.9997], ["Ga", 0.9911, 0.0101, 0.9961], ["Ga", 0.1612, 0.3334, 0.0022], ["Ga", 0.3298, 0.6696, 0.9988], ["Ga", 0.3181, 0.1613, 0.995], ["Ga", 0.4946, 0.499, 0.9996], ["Ga", 0.6583, 0.823, 0.9986], ["Ga", 0.4962, 0.0009, 0.0019], ["Ga", 0.6638, 0.3359, 0.0005], ["Ga", 0.826, 0.6557, 0.9975], ["Ga", 0.828, 0.1656, 0.0022], ["N", 0.163, 0.6671, 0.0135], ["N", 0.3289, 0.0032, 0.0137], ["N", 0.1572, 0.1642, 0.0134], ["N", 0.3298, 0.5036, 0.0133], ["N", 0.4984, 0.8326, 0.0136], ["N", 0.4903, 0.329, 0.0116], ["N", 0.6652, 0.6618, 0.0134], ["N", 0.8232, 0.9931, 0.0128], ["N", 0.6617, 0.1678, 0.0138], ["N", 0.835, 0.4987, 0.0139], ["N", 0.9941, 0.836, 0.008], ["N", 0.9936, 0.3302, 0.0154], ["Ga", 0.1664, 0.6666, 0.0551], ["Ga", 0.3327, 0.0015, 0.055], ["Ga", 0.1657, 0.1656, 0.0548], ["Ga", 0.3334, 0.5015, 0.0551], ["Ga", 0.5, 0.8327, 0.0551], ["Ga", 0.4973, 0.3319, 0.0541], ["Ga", 0.6667, 0.6659, 0.0549], ["Ga", 0.8323, 0.9982, 0.0548], ["Ga", 0.6658, 0.167, 0.0556], ["Ga", 0.8341, 0.5001, 0.0552], ["Ga", 0.9988, 0.8341, 0.0537], ["Ga", 0.9993, 0.3335, 0.0561], ["N", 0.0, 0.5, 0.069], ["N", 0.1667, 0.8333, 0.069], ["N", 0.0, 0.0, 0.069], ["N", 0.1667, 0.3333, 0.069], ["N", 0.3333, 0.6667, 0.069], ["N", 0.3333, 0.1667, 0.069], ["N", 0.5, 0.5, 0.069], ["N", 0.6667, 0.8333, 0.069], ["N", 0.5, 0.0, 0.069], ["N", 0.6667, 0.3333, 0.069], ["N", 0.8333, 0.6667, 0.069], ["N", 0.8333, 0.1667, 0.069], ["Ga", 0.0, 0.5, 0.1107], ["Ga", 0.1667, 0.8333, 0.1107], ["Ga", 0.0, 0.0, 0.1107], ["Ga", 0.1667, 0.3333, 0.1107], ["Ga", 0.3333, 0.6667, 0.1107], ["Ga", 0.3333, 0.1667, 0.1107], ["Ga", 0.5, 0.5, 0.1107], ["Ga", 0.6667, 0.8333, 0.1107], ["Ga", 0.5, 0.0, 0.1107], ["Ga", 0.6667, 0.3333, 0.1107], ["Ga", 0.8333, 0.6667, 0.1107], ["Ga", 0.8333, 0.1667, 0.1107], ["N", 0.1667, 0.6667, 0.1243], ["N", 0.3333, 1.0, 0.1243], ["N", 0.1667, 0.1667, 0.1243], ["N", 0.3333, 0.5, 0.1243], ["N", 0.5, 0.8333, 0.1243], ["N", 0.5, 0.3333, 0.1243], ["N", 0.6667, 0.6667, 0.1243], ["N", 0.8333, 1.0, 0.1243], ["N", 0.6667, 0.1667, 0.1243], ["N", 0.8333, 0.5, 0.1243], ["N", 0.0, 0.8333, 0.1243], ["N", 1.0, 0.3333, 0.1243], ["Ga", 0.1667, 0.6667, 0.166], ["Ga", 0.3333, 1.0, 0.166], ["Ga", 0.1667, 0.1667, 0.166], ["Ga", 0.3333, 0.5, 0.166], ["Ga", 0.5, 0.8333, 0.166], ["Ga", 0.5, 0.3333, 0.166], ["Ga", 0.6667, 0.6667, 0.166], ["Ga", 0.8333, 1.0, 0.166], ["Ga", 0.6667, 0.1667, 0.166], ["Ga", 0.8333, 0.5, 0.166], ["Ga", 0.0, 0.8333, 0.166], ["Ga", 1.0, 0.3333, 0.166], ["N", 0.0, 0.5, 0.1797], ["N", 0.1667, 0.8333, 0.1797], ["N", 0.0, 0.0, 0.1797], ["N", 0.1667, 0.3333, 0.1797], ["N", 0.3333, 0.6667, 0.1797], ["N", 0.3333, 0.1667, 0.1797], ["N", 0.5, 0.5, 0.1797], ["N", 0.6667, 0.8333, 0.1797], ["N", 0.5, 0.0, 0.1797], ["N", 0.6667, 0.3333, 0.1797], ["N", 0.8333, 0.6667, 0.1797], ["N", 0.8333, 0.1667, 0.1797], ["Ga", 0.0, 0.5, 0.2214], ["Ga", 0.1667, 0.8333, 0.2214], ["Ga", 0.0, 0.0, 0.2214], ["Ga", 0.1667, 0.3333, 0.2214], ["Ga", 0.3333, 0.6667, 0.2214], ["Ga", 0.3333, 0.1667, 0.2214], ["Ga", 0.5, 0.5, 0.2214], ["Ga", 0.6667, 0.8333, 0.2214], ["Ga", 0.5, 0.0, 0.2214], ["Ga", 0.6667, 0.3333, 0.2214], ["Ga", 0.8333, 0.6667, 0.2214], ["Ga", 0.8333, 0.1667, 0.2214], ["N", 0.1667, 0.6667, 0.235], ["N", 0.3333, 1.0, 0.235], ["N", 0.1667, 0.1667, 0.235], ["N", 0.3333, 0.5, 0.235], ["N", 0.5, 0.8333, 0.235], ["N", 0.5, 0.3333, 0.235], ["N", 0.6667, 0.6667, 0.235], ["N", 0.8333, 1.0, 0.235], ["N", 0.6667, 0.1667, 0.235], ["N", 0.8333, 0.5, 0.235], ["N", 0.0, 0.8333, 0.235], ["N", 1.0, 0.3333, 0.235], ["H", 0.3333, 1.0, 0.2567], ["H", 0.1667, 0.1667, 0.2567], ["H", 0.3333, 0.5, 0.2567], ["H", 0.5, 0.8333, 0.2567], ["H", 0.6667, 0.6667, 0.2567], ["H", 0.6667, 0.1667, 0.2567], ["H", 0.8333, 0.5, 0.2567], ["H", 0.0, 0.8333, 0.2567], ["H", 1.0, 0.3333, 0.2567], ["O", 0.1764, 0.0567, 0.6633], ["Nd", 0.9404, 0.6263, 0.7799], ["O", 0.4632, 0.4846, 0.6365], ["B", 0.6742, 0.8377, 0.8321], ["O", 0.006, 0.4966, 0.8686], ["O", 0.0752, 0.7915, 0.707], ["O", 0.3629, 0.0373, 0.6818], ["O", 0.8809, 0.8304, 0.9005], ["Nd", 0.0767, 0.9136, 0.9286], ["O", 0.1036, 0.2269, 0.7039], ["O", 0.5801, 0.0858, 0.7426], ["O", 0.0836, 0.2138, 0.8791], ["B", 0.4026, 0.9044, 0.8807], ["O", 0.6809, 0.3467, 0.9613], ["Nd", 0.3456, 0.7775, 0.8153], ["Nd", 0.1636, 0.2046, 0.7903], ["O", 0.5372, 0.898, 0.6755], ["Nd", 0.6185, 0.5452, 0.6781], ["O", 0.5656, 0.7236, 0.6966], ["O", 0.6189, 0.3606, 0.8539], ["O", 0.2899, 0.4955, 0.8108], ["O", 0.9599, 0.6311, 0.8351], ["O", 0.9798, 0.5228, 0.6382], ["O", 0.4871, 0.2131, 0.8919], ["O", 0.4621, 0.9052, 0.7763], ["Nd", 0.4689, 0.4689, 0.8307], ["O", 0.7923, 0.596, 0.6347], ["B", 0.7518, 0.475, 0.9459], ["O", 0.2598, 0.141, 0.958], ["O", 0.9659, 0.9439, 0.637], ["O", 0.8458, 0.7615, 0.6948], ["B", 0.3381, 0.4203, 0.6523], ["O", 0.9536, 0.0374, 0.9535], ["O", 0.2167, 0.8487, 0.9602], ["O", 0.1231, 0.5575, 0.8237], ["O", 0.7821, 0.1602, 0.7974], ["O", 0.3576, 0.4117, 0.6804], ["B", 0.93, 0.7227, 0.7082], ["B", 0.1549, 0.451, 0.8174], ["O", 0.1069, 0.6017, 0.7466], ["B", 0.1156, 0.1714, 0.8546], ["O", 0.5356, 0.6477, 0.918], ["O", 0.3922, 0.4475, 0.8883], ["B", 0.9277, 0.9218, 0.7671], ["O", 0.9849, 0.0563, 0.8419], ["Nd", 0.7001, 0.8603, 0.8956], ["O", 0.1346, 0.8612, 0.6365], ["Nd", 0.1842, 0.6271, 0.9024], ["O", 0.1042, 0.5291, 0.6977], ["B", 0.0943, 0.5097, 0.7267], ["Nd", 0.2341, 0.282, 0.9195], ["O", 0.8186, 0.3467, 0.7076], ["B", 0.0851, 0.9483, 0.6461], ["O", 0.8964, 0.7971, 0.7583], ["B", 0.0238, 0.5597, 0.8428], ["O", 0.8088, 0.6045, 0.9592], ["O", 0.2394, 0.3163, 0.7456], ["Nd", 0.8603, 0.1932, 0.8482], ["B", 0.8346, 0.4969, 0.6458], ["O", 0.5479, 0.3276, 0.6955], ["O", 0.358, 0.9922, 0.8687], ["B", 0.4092, 0.1753, 0.7786], ["O", 0.5024, 0.1326, 0.7873], ["B", 0.3568, 0.0939, 0.8859], ["Nd", 0.2663, 0.8473, 0.7436], ["B", 0.091, 0.4119, 0.9496], ["O", 0.2417, 0.0797, 0.8985], ["B", 0.8627, 0.0839, 0.9454], ["O", 0.9351, 0.0419, 0.7591], ["O", 0.3398, 0.7244, 0.9596], ["Nd", 0.6438, 0.1572, 0.9277], ["B", 0.3134, 0.077, 0.6593], ["O", 0.692, 0.9459, 0.8505], ["B", 0.6967, 0.4002, 0.8278], ["O", 0.1468, 0.3408, 0.9636], ["O", 0.1785, 0.7845, 0.7879], ["O", 0.8643, 0.5836, 0.7228], ["O", 0.725, 0.3506, 0.6382], ["O", 0.0609, 0.3713, 0.7356], ["B", 0.4843, 0.7834, 0.6953], ["O", 0.0516, 0.3164, 0.8169], ["O", 0.1126, 0.4132, 0.9209], ["Nd", 0.7819, 0.9228, 0.6742], ["O", 0.6874, 0.4938, 0.812], ["B", 0.5142, 0.867, 0.6445], ["O", 0.2357, 0.2281, 0.8398], ["O", 0.4855, 0.5219, 0.9607], ["O", 0.8008, 0.1104, 0.6966], ["O", 0.548, 0.7282, 0.8253], ["O", 0.4696, 0.9791, 0.962], ["Nd", 0.1896, 0.7278, 0.6711], ["B", 0.1387, 0.3057, 0.7279], ["Nd", 0.6152, 0.1668, 0.6764], ["O", 0.3498, 0.7756, 0.8679], ["O", 0.2057, 0.3702, 0.6398], ["O", 0.7742, 0.3349, 0.8235], ["O", 0.6235, 0.8317, 0.6355], ["B", 0.5527, 0.6488, 0.9479], ["O", 0.8363, 0.521, 0.6762], ["B", 0.8387, 0.4764, 0.7036], ["O", 0.8088, 0.0721, 0.9184], ["Nd", 0.9902, 0.3072, 0.6738], ["Nd", 0.3226, 0.2182, 0.7102], ["O", 0.3891, 0.1548, 0.6369], ["Nd", 0.817, 0.1792, 0.7445], ["B", 0.3446, 0.8516, 0.9588], ["O", 0.6361, 0.7786, 0.9594], ["O", 0.0638, 0.7311, 0.9055], ["O", 0.0136, 0.9554, 0.7988], ["O", 0.8372, 0.375, 0.7737], ["B", 0.9337, 0.9494, 0.8215], ["O", 0.3186, 0.1048, 0.7559], ["O", 0.3685, 0.7451, 0.6379], ["B", 0.5226, 0.0435, 0.7688], ["O", 0.8131, 0.1503, 0.9632], ["O", 0.363, 0.7587, 0.7081], ["B", 0.7953, 0.2887, 0.7962], ["O", 0.8582, 0.1551, 0.6392], ["Nd", 0.8547, 0.6261, 0.8812], ["B", 0.6048, 0.2614, 0.8738], ["O", 0.4797, 0.94, 0.905], ["O", 0.5332, 0.9978, 0.6339], ["O", 0.6958, 0.2172, 0.8785], ["O", 0.6229, 0.6162, 0.8747], ["O", 0.7974, 0.8424, 0.8227], ["O", 0.3998, 0.277, 0.7935], ["O", 0.0291, 0.48, 0.9614], ["B", 0.5156, 0.5604, 0.8936], ["O", 0.7564, 0.4574, 0.9175]]}, "definitions": "The barrier for holes is the channel's valence edge less the insulator's, and that for electrons is the insulator's conduction edge less the channel's. By our own rule, the glass's valence edge passes over one filled level for every 20 anions, which in oxides usually puts it 0.2 to 0.7 eV under the highest, and with nitrogen can put it further. Its conduction edge passes over up to as many empty levels that are spread over fewer than ten atoms.", "run_times": ["r²SCAN and HSE06 on the channel's crystal in our DFT code (4 atoms): 11 s on 16 vCPUs (Intel Xeon).", "melt, quench and vibrations of the glass with PET-MAD, 6 runs (115 atoms): 2,165 to 6,519 s each on 4 vCPUs (AMD EPYC).", "r²SCAN relaxation of the glass in our DFT code, 6 runs (115 atoms): 483 to 1,051 s each on 16 vCPUs (Intel Xeon).", "levels of the glass in our DFT code, once with HSE06 and twice with dielectric-dependent PBE0, 6 runs (115 atoms): 318 to 450 s each on 16 vCPUs (Intel Xeon).", "melt and quench of the insulator on the channel with PET-MAD, 10 runs (297 atoms): 1,228 to 1,714 s each on 16 vCPUs (AMD EPYC).", "r²SCAN relaxation of the stack in our DFT code, 10 runs (387 atoms): 677 to 1,624 s each on 16 vCPUs (Intel Xeon)."]}